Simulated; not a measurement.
{"material": "amorphous SiO₂/largely crystalline HfO₂ with an oxide layer of 75% Th and 25% B", "family": "dipole layers between amorphous silica and largely crystalline hafnia", "design": {"dopant": "B", "codopant": "Th", "share": 75}, "added_cations_1e14_per_cm2": {"B": 1.81, "Th": 5.44}, "method": "Learned potentials made this structure. NEP89 quenched the two films, and PET-MAD relaxed them, and then, with every mass set to 25 u, melted the middle of the stack at 5000 K, held it at 3200 K for 4.5 ps, cooled it to 1400 K in 9 ps and then to 100 K, and relaxed it. r²SCAN at 500 eV (PAW, Γ point, dipole correction) then relaxed it for up to 12 steps, towards 0.12 eV/Å. Atoms tagged 0 stayed where the potentials put them, and those tagged 2 moved as one body. The undoped stacks' and crystalline oxides' values were calculated beforehand in the DFT code, with the same PAW files. A threshold shift is the vacuum step of a blank, which is the same stack with a layer of HfO₂, less this stack's.", "check_against_measurements": "This method missed its check: for six elements, differences between mean shifts were 0.32 V off, where 0.25 was allowed and predicting no change gives 0.44. That supports a large change's direction, and not its size. The other quantities are unchecked. No measured shift was compared for B. No measured shift was compared for Th.", "limits": "There is no silicon channel, gate metal or fixed charge, and the layer was put at the interface by hand. The potentials have no explicit long-range electrostatics. PET-MAD's energies favour large dipoles more than r²SCAN's do, so it probably exaggerates differences between layers. The slab's free faces can set its gap. The melt's height is fixed by an assumed volume for each oxide, which the added thickness mostly repeats.", "note": "This is one small glass. Its step scatters from glass to glass by 0.6 to 1.2 V, depending on the layer, so only the mean of many is a prediction. A state's shares are as the DFT code divides it among the atoms, and another division would give other shares.", "zero_of_the_shifts": "The blank only adds HfO₂ to HfO₂, which should shift nothing, yet its vacuum step lies 0.26 ± 0.05 V from that of the stack with no layer, for an unknown cause. So the zero of these shifts is unsure by about that much, and those from the blank were mostly more negative than the measured ones.", "threshold_shift_of_all_cells_V": {"mean": -0.376, "standard_error": 0.064, "cells": 128, "mean_from_the_stack_with_no_layer": -0.111}, "r2SCAN": {"vacuum_step_hafnia_less_silica_eV": -1.488, "slab_gap_eV": 4.399, "highest_filled_state_shares": {"O": 0.95, "Si": 0.0, "Hf": 0.05, "Th": 0.0, "B": 0.0}, "lowest_empty_state_shares": {"O": 0.35, "Si": 0.0, "Hf": 0.43, "Th": 0.22, "B": 0.0}, "threshold_shift_V": 0.74, "largest_force_left_eV_per_angstrom": 0.601, "dopants": {"B": {"effective_coordination_number": 3.45, "oxygen_bond_angstrom": 1.425, "share_of_its_oxygens_on_Si": 0.0, "share_of_its_oxygens_on_Hf": 0.86}, "Th": {"effective_coordination_number": 5.78, "oxygen_bond_angstrom": 2.348, "share_of_its_oxygens_on_Si": 0.26, "share_of_its_oxygens_on_Hf": 0.74}}, "Si_O_Si_bridges": 43, "oxygens_on_one_Si": 10, "O_O_bonds": 0}, "structure_from_the_learned_potentials": {"cell_angstrom": [10.5, 10.5, 29.0], "elements": "O Si Si O Si Si O O O O O O O O Si Si O Si O O Si O Si O O O O O O O O O Si Si Si Si O Si O O O O O O O O O Si Si Si O O Si O Si Si Si O O Si O Si O O O O O O O O Si O O O O Hf O Hf Hf O O Hf O O Hf O O O O O O O O O Hf O O O O Hf Hf O Hf Hf Hf O O Hf O Hf O O Hf Hf Hf O Hf O Hf Hf O Hf O O O O O O O O O O O O Hf O O Hf O O Hf Hf O O O O O O O Th O O O O Th Th O Th O Th O O O O B B Th", "tags": "00111101010010011110101010000111100000111001111110000100010111100000100121211221211121122222111212121221122221222221121211111112212111122221121211111111111111111111111", "positions_angstrom": [[3.792, 8.636, 7.493], [7.759, 6.128, 5.76], [9.884, 1.227, 9.34], [8.847, 1.737, 16.792], [10.428, 8.776, 8.731], [2.23, 8.98, 10.802], [2.529, 9.743, 5.564], [4.177, 5.44, 9.743], [0.84, 8.974, 7.367], [9.561, 7.399, 8.777], [9.82, 1.981, 7.895], [0.315, 0.647, 5.875], [0.951, 8.628, 9.928], [5.934, 2.507, 5.469], [5.158, 8.145, 8.234], [3.41, 2.32, 13.715], [8.132, 3.981, 11.849], [3.18, 1.003, 8.96], [4.897, 3.01, 13.498], [5.305, 6.587, 7.852], [0.949, 7.967, 13.285], [7.894, 6.068, 7.371], [4.384, 6.83, 10.572], [7.062, 10.428, 5.424], [6.537, 2.916, 9.702], [6.581, 5.103, 5.312], [7.075, 1.338, 7.622], [5.059, 8.904, 5.186], [7.426, 7.683, 5.351], [0.477, 6.972, 16.609], [5.202, 8.06, 9.82], [6.216, 0.217, 9.942], [8.001, 3.48, 10.313], [0.003, 4.905, 5.899], [1.467, 10.311, 6.648], [2.9, 5.617, 5.693], [6.392, 8.9, 7.491], [5.436, 4.038, 5.777], [0.936, 3.647, 11.426], [5.325, 6.606, 11.883], [8.822, 2.067, 10.204], [0.161, 3.307, 5.745], [8.515, 2.015, 5.573], [6.512, 7.466, 13.959], [1.65, 9.126, 12.317], [0.704, 1.244, 10.322], [2.891, 2.346, 9.843], [6.345, 10.126, 11.442], [6.12, 1.52, 8.915], [7.073, 1.446, 6.003], [10.377, 5.223, 7.498], [4.625, 1.343, 8.201], [3.629, 8.592, 5.857], [8.657, 4.768, 9.462], [6.535, 8.962, 5.852], [9.963, 1.967, 6.275], [4.356, 5.309, 8.117], [9.964, 2.531, 14.867], [9.2, 5.596, 5.178], [1.748, 2.328, 11.025], [3.07, 10.193, 10.017], [6.013, 7.954, 12.509], [9.565, 10.145, 9.013], [1.372, 5.433, 5.225], [4.016, 4.548, 5.106], [2.956, 5.472, 7.318], [5.168, 4.098, 7.392], [2.117, 0.875, 7.722], [5.078, 9.303, 12.208], [3.246, 7.139, 5.285], [9.157, 5.873, 8.35], [2.57, 1.898, 12.381], [4.294, 7.556, 23.894], [4.612, 5.946, 19.067], [0.796, 10.37, 23.849], [6.104, 4.775, 19.764], [7.748, 9.222, 20.234], [0.796, 3.75, 22.359], [4.296, 9.002, 22.372], [7.316, 8.771, 11.805], [6.048, 5.165, 21.878], [2.57, 4.934, 19.449], [8.564, 5.478, 14.397], [2.96, 2.52, 18.776], [4.295, 3.749, 22.362], [2.24, 4.817, 17.492], [9.775, 6.99, 19.127], [6.048, 10.415, 21.888], [0.795, 5.115, 23.834], [7.793, 10.369, 23.849], [7.798, 5.116, 23.834], [2.546, 5.164, 21.878], [7.885, 3.845, 20.223], [7.321, 4.928, 16.632], [2.357, 0.669, 19.85], [7.793, 2.312, 23.89], [2.893, 9.831, 18.491], [7.793, 7.556, 23.893], [7.643, 1.146, 19.298], [6.044, 6.411, 23.464], [9.461, 5.064, 19.642], [4.293, 2.31, 23.892], [0.796, 9.003, 22.375], [6.086, 1.27, 14.157], [9.47, 0.278, 19.778], [2.546, 2.635, 22.077], [9.546, 7.889, 22.083], [7.795, 9.002, 22.373], [9.544, 10.415, 21.893], [5.976, 10.357, 19.651], [6.044, 7.888, 22.081], [2.545, 10.416, 21.89], [9.544, 6.41, 23.464], [9.544, 1.168, 23.473], [2.545, 6.411, 23.464], [0.777, 9.527, 20.238], [6.942, 2.097, 17.51], [0.795, 2.312, 23.889], [9.318, 5.684, 16.254], [6.045, 1.164, 23.471], [0.624, 4.915, 15.245], [7.96, 7.954, 18.57], [3.199, 7.85, 16.927], [4.443, 9.082, 20.323], [0.79, 4.272, 20.162], [5.616, 0.618, 17.651], [0.391, 6.582, 12.619], [9.544, 2.636, 22.079], [4.299, 10.368, 23.846], [0.543, 1.401, 19.288], [4.296, 5.115, 23.835], [7.437, 6.178, 19.321], [2.096, 7.556, 14.372], [9.792, 4.4, 17.776], [4.088, 7.814, 18.794], [9.546, 5.164, 21.877], [6.043, 2.636, 22.078], [7.794, 3.751, 22.36], [2.546, 7.89, 22.082], [4.197, 3.796, 20.304], [2.311, 6.151, 15.78], [2.545, 1.166, 23.472], [9.362, 9.535, 18.213], [0.795, 7.556, 23.893], [2.035, 0.75, 16.394], [6.79, 0.842, 12.375], [4.207, 5.561, 15.362], [6.412, 2.603, 15.63], [4.014, 0.898, 14.351], [8.143, 8.969, 14.737], [2.498, 3.063, 14.808], [8.269, 0.804, 14.673], [5.983, 8.614, 18.33], [5.523, 3.13, 18.597], [6.157, 4.921, 14.808], [1.14, 2.835, 16.597], [8.313, 7.585, 16.565], [10.112, 4.526, 12.991], [4.48, 1.322, 20.019], [0.894, 8.395, 18.163], [10.144, 8.659, 14.031], [2.267, 6.948, 19.382], [3.001, 7.54, 10.889], [6.017, 9.993, 15.118], [4.287, 2.59, 19.352], [9.028, 1.706, 15.412], [3.849, 10.118, 16.234]]}, "structure_after_r2SCAN": {"cell_angstrom": [10.5, 10.5, 29.0], "elements": "O Si Si O Si Si O O O O O O O O Si Si O Si O O Si O Si O O O O O O O O O Si Si Si Si O Si O O O O O O O O O Si Si Si O O Si O Si Si Si O O Si O Si O O O O O O O O Si O O O O Hf O Hf Hf O O Hf O O Hf O O O O O O O O O Hf O O O O Hf Hf O Hf Hf Hf O O Hf O Hf O O Hf Hf Hf O Hf O Hf Hf O Hf O O O O O O O O O O O O Hf O O Hf O O Hf Hf O O O O O O O Th O O O O Th Th O Th O Th O O O O B B Th", "tags": "00111101010010011110101010000111100000111001111110000100010111100000100121211221211121122222111212121221122221222221121211111112212111122221121211111111111111111111111", "positions_angstrom": [[3.792, 8.636, 7.493], [7.759, 6.128, 5.76], [9.911, 1.277, 9.361], [8.994, 2.631, 16.418], [10.48, 8.754, 8.744], [2.257, 9.089, 10.721], [2.529, 9.743, 5.564], [4.134, 5.522, 9.758], [0.84, 8.974, 7.367], [9.553, 7.41, 8.782], [9.82, 1.981, 7.895], [0.315, 0.647, 5.875], [1.154, 8.458, 9.762], [5.934, 2.507, 5.469], [5.158, 8.145, 8.234], [3.5, 2.996, 13.476], [8.044, 3.987, 11.849], [3.167, 1.101, 8.931], [4.988, 3.67, 13.146], [5.305, 6.587, 7.852], [0.794, 8.3, 13.041], [7.894, 6.068, 7.371], [4.366, 6.899, 10.608], [7.062, 10.428, 5.424], [6.501, 2.961, 9.682], [6.581, 5.103, 5.312], [7.075, 1.338, 7.622], [5.059, 8.904, 5.186], [7.426, 7.683, 5.351], [0.61, 7.727, 16.232], [5.192, 8.091, 9.818], [6.228, 0.263, 9.866], [7.971, 3.493, 10.304], [0.003, 4.905, 5.899], [1.467, 10.311, 6.648], [2.9, 5.617, 5.693], [6.392, 8.9, 7.491], [5.436, 4.038, 5.777], [0.848, 3.967, 11.172], [5.357, 6.727, 11.916], [8.772, 2.072, 10.175], [0.161, 3.307, 5.745], [8.515, 2.015, 5.573], [6.48, 7.849, 13.936], [1.44, 9.469, 12.063], [0.727, 1.462, 10.312], [2.868, 2.521, 9.681], [6.395, 10.238, 11.35], [6.107, 1.572, 8.88], [7.073, 1.446, 6.003], [10.377, 5.223, 7.498], [4.625, 1.343, 8.201], [3.629, 8.592, 5.857], [8.641, 4.784, 9.471], [6.535, 8.962, 5.852], [9.963, 1.967, 6.275], [4.356, 5.309, 8.117], [10.18, 3.029, 14.412], [9.2, 5.596, 5.178], [1.724, 2.661, 10.862], [3.086, 10.316, 9.99], [5.988, 8.142, 12.449], [9.703, 10.154, 9.143], [1.372, 5.433, 5.225], [4.016, 4.548, 5.106], [2.956, 5.472, 7.318], [5.168, 4.098, 7.392], [2.117, 0.875, 7.722], [5.098, 9.502, 12.125], [3.246, 7.139, 5.285], [9.157, 5.873, 8.35], [2.606, 2.461, 12.227], [4.264, 8.426, 23.458], [4.564, 6.757, 18.684], [0.767, 11.241, 23.413], [6.095, 5.52, 19.072], [7.737, 10.061, 19.781], [0.766, 4.621, 21.923], [4.267, 9.872, 21.936], [7.316, 8.86, 11.686], [6.018, 6.036, 21.441], [2.539, 5.827, 19.125], [8.462, 5.747, 14.396], [2.895, 3.197, 18.349], [4.265, 4.62, 21.925], [2.2, 5.508, 17.2], [9.774, 7.819, 18.628], [6.018, 11.286, 21.451], [0.765, 5.986, 23.398], [7.764, 11.24, 23.412], [7.768, 5.987, 23.398], [2.516, 6.034, 21.442], [7.849, 4.671, 19.782], [6.994, 5.188, 16.992], [2.337, 1.458, 19.436], [7.763, 3.182, 23.454], [2.902, 10.564, 18.15], [7.763, 8.427, 23.456], [7.663, 2.015, 18.908], [6.015, 7.282, 23.028], [9.402, 5.949, 19.294], [4.264, 3.18, 23.456], [0.766, 9.874, 21.938], [6.23, 1.957, 13.782], [9.425, 1.087, 19.312], [2.516, 3.506, 21.64], [9.516, 8.76, 21.646], [7.766, 9.873, 21.936], [9.514, 11.286, 21.456], [5.964, 11.227, 19.202], [6.015, 8.759, 21.645], [2.515, 11.287, 21.453], [9.515, 7.281, 23.028], [9.514, 2.039, 23.037], [2.515, 7.282, 23.028], [0.733, 10.361, 19.798], [7.066, 3.109, 17.193], [0.766, 3.182, 23.452], [9.574, 6.448, 15.966], [6.015, 2.035, 23.034], [0.631, 5.535, 14.964], [7.916, 8.748, 18.14], [3.228, 8.636, 16.508], [4.487, 9.888, 19.898], [0.747, 5.118, 19.779], [5.634, 1.463, 17.3], [0.11, 6.98, 12.381], [9.515, 3.507, 21.642], [4.27, 11.238, 23.41], [0.507, 2.167, 18.713], [4.267, 5.986, 23.398], [7.439, 7.053, 19.03], [2.095, 7.831, 13.898], [9.771, 5.195, 17.456], [4.097, 8.619, 18.412], [9.516, 6.034, 21.44], [6.014, 3.507, 21.641], [7.764, 4.622, 21.923], [2.516, 8.76, 21.646], [4.135, 4.594, 19.848], [2.4, 6.789, 15.533], [2.516, 2.037, 23.035], [9.322, 10.343, 17.721], [0.766, 8.427, 23.457], [2.038, 1.379, 16.086], [6.994, 0.904, 12.258], [4.306, 6.238, 15.266], [6.556, 3.262, 15.252], [4.173, 1.594, 14.055], [8.082, 9.628, 14.379], [2.664, 3.765, 14.607], [8.371, 1.45, 14.42], [5.947, 9.439, 17.831], [5.359, 3.77, 18.187], [6.156, 5.493, 14.679], [1.178, 3.428, 16.383], [8.276, 8.164, 16.188], [10.058, 4.865, 12.813], [4.39, 2.094, 19.691], [0.891, 9.265, 17.722], [10.12, 9.044, 13.927], [2.231, 7.813, 18.958], [3.078, 7.708, 11.076], [6.101, 10.699, 14.823], [4.217, 3.337, 18.955], [9.17, 2.371, 15.071], [4.021, 10.906, 15.976]]}, "run_times": ["melt and quench of 2 cells with the learned potential PET-MAD, 64 runs (167 atoms): 2,367 to 5,486 s each on 4 vCPUs (AMD EPYC, Intel Xeon).", "r²SCAN relaxation, 128 runs (167 atoms): 151 to 1,305 s each on 16 vCPUs (AMD EPYC, Intel Xeon).", "HSE06 single point, 4 runs (167 atoms): 779 to 1,494 s each on 16 vCPUs (AMD EPYC, Intel Xeon)."]}